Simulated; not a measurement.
{"material": "amorphous TiO₂", "defect": "interstitial Cu", "method": "These results are calculated by density functional theory, in the hybrid HSE06 unless a key names another functional. The film is modelled by 6 periodic cells, with no surface, which were chosen from 8 for a low energy and a wide gap. First the learned potential PET-MAD-S 1.6 quenched them from the melt at about 50 K/ps, with springs to keep hot anions from pairing. r²SCAN then aged each by keeping whichever of over 100 local disturbances lowered it, and r²SCAN+rVV10 relaxed it to zero stress. Plain r²SCAN then relaxed its atoms once more. Each site is a random hollow of a cell. The film only relaxes about the defect, and isn't melted or annealed with it, so an impurity that was there during growth may be bonded otherwise. The search can move the defect by a bond or more, and to another place at each charge. Our plane-wave PAW DFT code relaxed each charge at fixed volume and spin, first in r²SCAN (500 eV) from distorted starts and from the neighbouring charges' structures, and then in HSE06 (450 eV) from the best of those, at Γ. Spin–orbit coupling and zero-point motion are left out. Charged cells have Kumagai and Oba's correction, and vertical levels that of Gake et al., both in our own code, with the film's dielectric constants from perturbation theory in r²SCAN, at Γ in one to three of its cells. A carrier that is trapped away from the defect gets a point charge of its own, even in a neutral cell. Where such a neutral has one pair and no spin, the defect's point charge is shifted by the dipole of the ions' moves. With a distant carrier the correction is rough, and can be off by more than the error stated below.", "known_error": "In our tests, mostly on vacancies, H and main-group guests in oxides and nitrides, a site's thermodynamic level in HSE06 moved by 0.05 eV in VASP at the same structures (root mean square), by 0.2 in a cell four times as large, and by 0.2 with 60% more starts, which moved a mean of six sites by 0.1. Most hardly moved, and a few by 1 eV or more. Those starts moved HSE06's vertical levels by 0.4 eV, and formation energies in both HSE06 and r²SCAN by 0.2, apart from two sites in Si₃N₄. Where we compared them, HSE06's gaps of such cells lay from about 1.5 eV under measured ones (SiO₂ and AlN) to about 1 over (Nb₂O₅), so whether a level near an edge is in a real film's gap isn't settled.", "check_against_measurements": "In HSE06, eleven vertical levels in amorphous oxides were 0.9 eV from measured absorption, photoemission and detrapping energies (root mean square), which misses our bar of 0.6, though an absorption also has the attraction that these leave out. The error in a change was 1.2 eV, against 2.1 for predicting none. HSE06's thermodynamic levels in two silicate glasses failed against redox potentials in melts: under 80% of pairs were in order, and changes were worse than predicting none. A melt compensates each charge and these cells don't, and the errors follow the defect's charge, by about 1 eV for each unit.", "definitions": "A level is the Fermi level at which two relaxed charges are equal in energy, whatever barrier lies between them. A vertical level keeps the atoms of its first charge, and has no attraction between electron and hole. Each method's edges are its own highest filled and lowest empty levels of the same cell with nothing added. They can be tail states, and they and the film's own traps can lie on the miscoordinated atoms that a fast quench leaves. U is the level at which a charge gains an electron less that at which it loses one. It is given only at sites where every carrier is on or beside the defect, and the spin on the Cu changes in both steps with no bond between anions made or broken, so its mean needn't be the difference of the mean levels. A carrier counts as spread if under about half of it lies in a sphere of 15 atoms' volume. So small a cell can't hold a shallow, hydrogen-like state. A state with no unpaired electron is spin-restricted. Some vertical levels' final states were also tried with two unpaired electrons, of parallel or opposed spins, and the lowest that is on or beside the defect counts. Each method has its own state of each charge, which is the lowest that it found before any correction, except that one with a spread carrier has to be 0.7 eV lower to count, and one with a carrier trapped elsewhere 0.5 eV. Charges that weren't tried can be lower, as the film itself can trap further carriers. A bond is any contact within 0.45 Å of the covalent radii's sum that no third atom bridges at over 80°. But two cations, or two anions, that have two N or O neighbours in common count as bonded only if they share a filled orbital near the gap. Formation energies have the Fermi level at the method's own valence edge, and exchange atoms with fcc Cu. They leave out what the glass itself gained, where undoing the defect shows a gain. If the Cu held all the change, its formal valence would be the charge. An atom's spin or share is that in its Voronoi cell. Where a state lists contacts between the film's cations, two that have an N or O neighbour in common appear only if they share a filled orbital near the gap. A real bond can be missing from that list.", "charges_tried": ["+3", "+2", "+1", "0", "−1"], "site": "4 of 6", "place_angstrom": [3.09, 8.93, 8.13], "the_host_cells_atoms_by_number_of_bonds_in_r2scan": {"O": {"2": 16, "3": 46, "4": 10}, "Ti": {"4": 2, "5": 7, "6": 22, "7": 5}}, "structure_before_relaxing_made_from_the_r2scan_host": {"lattice_angstrom": [[10.589, 0.21, 0.247], [0.209, 10.843, 0.093], [0.248, 0.098, 10.787]], "positions_angstrom": {"O1": [4.36, 4.48, 0.69], "O2": [4.4, 3.55, 3.91], "O3": [6.6, 5.68, 9.8], "O4": [8.26, 1.69, 6.59], "O5": [0.23, 1.23, 9.55], "O6": [7.53, 3.65, 0.26], "O7": [5.27, 7.75, 9.95], "O8": [6.3, 8.4, 4.4], "O9": [2.71, 1.0, 9.96], "O10": [9.65, 1.86, 1.42], "O11": [5.15, 6.38, 3.42], "O12": [9.17, 4.1, 5.79], "O13": [9.73, 1.47, 4.36], "O14": [2.16, 7.64, 7.29], "O15": [6.7, 1.44, 4.33], "O16": [5.92, 8.26, 1.43], "O17": [1.65, 4.91, 0.65], "O18": [1.21, 3.0, 5.16], "O19": [9.97, 8.36, 7.82], "O20": [5.02, 11.01, 8.32], "O21": [1.53, 2.36, 2.55], "O22": [9.52, 4.67, 0.93], "O23": [6.15, 6.33, 6.13], "O24": [5.36, 10.74, 5.59], "O25": [3.48, 8.51, 4.7], "O26": [8.58, 3.46, 3.26], "O27": [1.55, 10.95, 1.4], "O28": [8.72, 2.81, 9.04], "O29": [8.7, 8.13, 2.75], "O30": [2.65, 4.91, 3.05], "O31": [4.94, 8.17, 7.07], "O32": [1.84, 6.01, 9.26], "O33": [10.25, 10.26, 3.14], "O34": [4.23, 5.68, 8.46], "O35": [10.91, 2.48, 7.53], "O36": [5.1, 2.55, 6.89], "O37": [10.17, 9.68, 0.49], "O38": [9.34, 7.13, 9.93], "O39": [0.26, 6.91, 0.8], "O40": [6.67, 3.71, 5.25], "O41": [6.74, 1.2, 0.63], "O42": [2.88, 9.31, 10.65], "O43": [2.73, 1.71, 7.47], "O44": [11.11, 8.79, 5.41], "O45": [5.82, 2.89, 9.52], "O46": [7.45, 5.16, 7.65], "O47": [3.3, 1.69, 4.91], "O48": [8.9, 10.67, 8.82], "O49": [8.42, 9.99, 5.31], "O50": [7.3, 6.3, 1.31], "O51": [4.2, 1.84, 1.37], "O52": [4.95, 10.31, 0.23], "O53": [2.67, 10.22, 6.71], "O54": [0.58, 3.67, 9.79], "O55": [10.02, 5.3, 8.28], "O56": [1.89, 4.13, 7.5], "O57": [6.98, 10.3, 2.7], "O58": [10.8, 6.26, 3.55], "O59": [3.26, 3.32, 9.47], "O60": [7.68, 5.84, 3.73], "O61": [0.97, 5.72, 5.89], "O62": [1.43, 8.18, 2.59], "O63": [10.82, 11.07, 6.74], "O64": [1.62, 10.93, 4.31], "O65": [6.15, 3.85, 2.23], "O66": [8.93, 6.74, 6.02], "O67": [0.88, 9.55, 8.85], "O68": [3.35, 6.85, 1.35], "O69": [7.35, 7.69, 8.48], "O70": [3.64, 5.91, 5.79], "O71": [7.95, 9.17, 10.67], "O72": [3.68, 9.83, 2.31], "Ti73": [6.67, 10.25, 0.93], "Ti74": [4.72, 7.19, 5.14], "Ti75": [4.5, 4.93, 2.55], "Ti76": [3.33, 4.97, 10.17], "Ti77": [9.33, 1.34, 7.91], "Ti78": [10.54, 7.0, 5.12], "Ti79": [0.19, 1.1, 2.45], "Ti80": [3.29, 0.39, 0.86], "Ti81": [7.06, 7.41, 10.6], "Ti82": [7.59, 5.26, 5.56], "Ti83": [10.26, 8.7, 2.05], "Ti84": [9.67, 3.01, 10.75], "Ti85": [5.87, 6.61, 8.03], "Ti86": [2.47, 3.14, 3.86], "Ti87": [4.48, 9.92, 6.96], "Ti88": [1.69, 1.22, 5.97], "Ti89": [2.62, 5.83, 7.33], "Ti90": [1.63, 6.22, 1.99], "Ti91": [8.24, 2.57, 4.84], "Ti92": [4.11, 8.37, 0.59], "Ti93": [1.15, 9.03, 7.07], "Ti94": [7.24, 4.03, 9.18], "Ti95": [2.43, 9.41, 3.56], "Ti96": [5.74, 2.72, 0.76], "Ti97": [8.95, 6.79, 8.0], "Ti98": [1.48, 10.5, 10.35], "Ti99": [6.82, 10.24, 4.49], "Ti100": [10.8, 4.31, 6.84], "Ti101": [9.6, 9.2, 9.55], "Ti102": [10.9, 5.87, 10.48], "Ti103": [1.59, 2.42, 8.87], "Ti104": [5.2, 2.29, 5.07], "Ti105": [4.44, 1.93, 8.4], "Ti106": [7.01, 7.44, 2.92], "Ti107": [10.11, 10.49, 5.02], "Ti108": [7.96, 4.62, 2.05], "Cu109": [3.09, 8.93, 8.13]}}, "gap_in_hse06_ev": 4.23, "gap_in_r2scan_ev": 2.96, "levels": [{"charges": "+3/+2", "above_valence_edge_in_hse06_ev": 1.25, "below_conduction_edge_in_hse06_ev": 2.98, "above_valence_edge_in_r2scan_ev": 0.88}, {"charges": "+2/+1", "above_valence_edge_in_hse06_ev": 2.54, "below_conduction_edge_in_hse06_ev": 1.7, "above_valence_edge_in_r2scan_ev": 1.69}, {"charges": "+1/0", "above_valence_edge_in_hse06_ev": 3.4, "below_conduction_edge_in_hse06_ev": 0.84, "above_valence_edge_in_r2scan_ev": 2.82, "notes_on_hse06": ["Here a carrier lies mainly on the film's atoms beyond the defect's first neighbours at charge 0, in a trap that the film has anyway or that the defect made."]}, {"charges": "0/−1", "above_valence_edge_in_hse06_ev": 3.63, "below_conduction_edge_in_hse06_ev": 0.61, "above_valence_edge_in_r2scan_ev": 2.95, "notes_on_hse06": ["Here a carrier lies mainly on the film's atoms beyond the defect's first neighbours at charge 0 and −1, in a trap that the film has anyway or that the defect made."]}], "vertical_levels": [{"from_charge": "+3", "to_charge": "+2", "above_valence_edge_in_hse06_ev": 2.41, "below_conduction_edge_in_hse06_ev": 1.82}, {"from_charge": "+2", "to_charge": "+3", "above_valence_edge_in_hse06_ev": -0.18, "below_conduction_edge_in_hse06_ev": 4.41, "notes_on_hse06": ["Here it lies within the valence band."]}, {"from_charge": "+2", "to_charge": "+1", "above_valence_edge_in_hse06_ev": 3.8, "below_conduction_edge_in_hse06_ev": 0.44}, {"from_charge": "+1", "to_charge": "+2", "above_valence_edge_in_hse06_ev": 1.27, "below_conduction_edge_in_hse06_ev": 2.97}], "u_by_charge_in_hse06_ev": {"+2": 1.29}, "states_in_hse06": [{"charge": "+3", "unpaired_electrons": 0, "carriers": "on or beside the defect", "lowest_of_the_charges_tried_at_fermi_levels": "below 1.25 eV", "formation_energy_in_r2scan_ev": -4.36, "correction_included_in_hse06_ev": 0.86, "bonds_of_the_added_Cu": "O at 1.80, O at 1.80, O at 1.82, O at 1.90 Å", "other_minima": [{"uncorrected_energy_over_this_in_hse06_ev": 0.15, "unpaired_electrons": 2, "carriers": "some trapped elsewhere in the film"}], "unpaired_electrons_tried_in_either_method": [0, 2], "starts": {"HSE06": 2, "r²SCAN": 18}, "largest_force_ev_per_angstrom": 0.011, "relaxed_positions_of_atoms_that_moved_over_0.15_angstrom": {"O1": [4.22, 4.83, 0.91], "O2": [4.44, 3.41, 4.07], "O5": [0.57, 1.58, 9.51], "O7": [5.53, 7.81, 9.67], "O9": [3.3, 1.06, 10.21], "O10": [9.83, 1.9, 1.36], "O11": [4.88, 6.45, 3.38], "O12": [9.12, 4.1, 5.59], "O13": [9.73, 1.38, 4.12], "O14": [2.2, 7.82, 7.67], "O15": [6.75, 1.33, 4.21], "O16": [5.96, 8.05, 1.28], "O17": [1.56, 4.84, 0.75], "O18": [1.26, 2.97, 4.95], "O19": [9.96, 8.59, 7.96], "O21": [1.93, 1.82, 2.42], "O25": [3.56, 8.73, 4.94], "O27": [1.46, 10.81, 0.94], "O29": [9.02, 7.96, 3.21], "O30": [2.65, 4.69, 3.09], "O32": [1.7, 6.14, 9.32], "O33": [10.79, 10.13, 3.24], "O34": [4.15, 5.83, 8.44], "O35": [10.89, 2.67, 7.35], "O36": [5.14, 2.43, 7.0], "O37": [9.72, 9.51, 0.71], "O38": [9.32, 6.96, 9.94], "O39": [0.29, 6.92, 0.98], "O41": [6.88, 1.01, 0.79], "O42": [3.24, 9.34, 9.9], "O43": [2.66, 1.7, 7.72], "O44": [11.13, 8.91, 5.6], "O45": [5.79, 2.77, 9.71], "O46": [7.07, 4.84, 7.57], "O47": [3.34, 1.62, 5.11], "O48": [9.0, 11.03, 9.03], "O50": [7.66, 6.44, 1.35], "O51": [4.43, 1.88, 1.66], "O52": [4.91, 10.25, 0.68], "O53": [2.63, 10.3, 6.89], "O54": [0.33, 4.01, 9.59], "O55": [9.84, 5.29, 7.83], "O56": [1.87, 4.32, 7.29], "O57": [7.26, 9.81, 2.67], "O58": [10.58, 5.73, 3.62], "O59": [3.13, 3.54, 9.49], "O60": [7.47, 5.83, 3.73], "O61": [0.86, 6.01, 5.78], "O62": [1.36, 7.65, 3.15], "O63": [10.79, 11.14, 6.88], "O64": [1.62, 10.96, 4.62], "O66": [8.9, 6.84, 5.9], "O67": [0.85, 9.73, 9.03], "O68": [3.01, 7.08, 0.29], "O69": [7.47, 7.45, 8.3], "O70": [3.52, 6.1, 5.76], "O71": [7.76, 9.17, 10.39], "O72": [3.2, 9.98, 2.56], "Ti73": [6.72, 10.08, 0.97], "Ti75": [4.57, 4.81, 2.74], "Ti76": [3.25, 5.15, 10.43], "Ti77": [9.34, 1.56, 7.82], "Ti78": [10.44, 7.13, 4.89], "Ti79": [0.28, 0.94, 2.3], "Ti80": [3.24, 0.59, 1.26], "Ti81": [7.3, 7.27, 10.49], "Ti86": [2.61, 2.89, 3.82], "Ti89": [2.66, 5.97, 7.27], "Ti90": [1.34, 5.88, 2.34], "Ti91": [8.24, 2.53, 4.67], "Ti92": [4.36, 8.42, 0.18], "Ti93": [1.1, 9.2, 7.2], "Ti95": [2.23, 9.32, 3.87], "Ti96": [5.94, 2.51, 0.83], "Ti97": [9.11, 6.96, 7.8], "Ti98": [1.92, 10.99, 9.98], "Ti100": [10.72, 4.46, 6.51], "Ti101": [9.52, 9.5, 9.65], "Ti102": [10.71, 5.94, 10.71], "Ti103": [1.61, 3.02, 8.63], "Ti104": [5.25, 2.11, 5.22], "Ti105": [4.42, 1.78, 8.53], "Ti106": [7.17, 7.54, 2.92], "Ti107": [10.2, 10.61, 5.13], "Cu109": [2.45, 7.76, 9.55]}}, {"charge": "+2", "unpaired_electrons": 1, "carriers": "on or beside the defect", "lowest_of_the_charges_tried_at_fermi_levels": "above 1.25 eV and below 2.54 eV", "formation_energy_in_r2scan_ev": -3.48, "correction_included_in_hse06_ev": 0.53, "bonds_of_the_added_Cu": "O at 1.87, O at 1.91, O at 1.92, O at 2.00 Å", "atoms_with_most_spin": [{"atom": "Cu109", "spin": 0.71}], "other_minima": [{"uncorrected_energy_over_this_in_hse06_ev": 0.05, "unpaired_electrons": 1}], "unpaired_electrons_tried_in_either_method": [1], "starts": {"HSE06": 2, "r²SCAN": 16}, "largest_force_ev_per_angstrom": 0.037, "relaxed_positions_of_atoms_that_moved_over_0.15_angstrom": {"O1": [4.3, 4.66, 0.68], "O5": [0.36, 1.36, 9.47], "O7": [5.11, 7.72, 10.16], "O9": [2.82, 0.86, 10.22], "O10": [9.84, 1.97, 1.39], "O12": [9.19, 4.09, 5.62], "O18": [1.29, 2.94, 4.99], "O19": [9.87, 8.53, 7.82], "O21": [1.88, 1.95, 2.44], "O24": [5.38, 10.57, 5.67], "O26": [8.47, 3.37, 3.16], "O27": [1.42, 10.77, 1.38], "O30": [2.67, 4.74, 3.01], "O32": [1.95, 6.1, 9.33], "O35": [10.9, 2.6, 7.38], "O38": [9.6, 7.07, 9.81], "O42": [2.71, 9.06, 10.68], "O48": [8.97, 10.82, 8.93], "O52": [4.8, 10.32, 0.53], "O54": [0.46, 3.86, 9.66], "O55": [10.02, 5.35, 7.9], "O58": [10.73, 5.92, 3.5], "O61": [1.05, 5.83, 5.69], "O62": [1.15, 7.93, 3.0], "O66": [9.03, 6.78, 5.9], "O68": [3.24, 6.95, 1.66], "O72": [3.42, 9.74, 2.41], "Ti78": [10.6, 7.02, 4.87], "Ti80": [3.15, 0.54, 1.17], "Ti81": [6.84, 7.4, 10.6], "Ti86": [2.61, 2.97, 3.78], "Ti90": [1.58, 6.08, 2.09], "Ti92": [3.98, 8.41, 0.85], "Ti93": [1.06, 9.14, 7.01], "Ti95": [2.29, 9.28, 3.76], "Ti98": [1.49, 10.66, 10.36], "Ti100": [10.81, 4.42, 6.58], "Ti101": [9.47, 9.3, 9.61], "Ti102": [10.87, 5.93, 10.63], "Ti103": [1.52, 2.67, 8.66], "Cu109": [2.14, 8.0, 9.25]}}, {"charge": "+1", "unpaired_electrons": 0, "carriers": "on or beside the defect", "lowest_of_the_charges_tried_at_fermi_levels": "above 2.54 eV and below 3.40 eV", "formation_energy_in_r2scan_ev": -1.79, "correction_included_in_hse06_ev": 0.24, "bonds_of_the_added_Cu": "O at 1.87, O at 1.88, O at 2.40, O at 2.43 Å", "unpaired_electrons_tried_in_either_method": [0, 2], "starts": {"HSE06": 2, "r²SCAN": 13}, "largest_force_ev_per_angstrom": 0.024, "relaxed_positions_of_atoms_that_moved_over_0.15_angstrom": {"O24": [5.36, 10.59, 5.61], "O55": [9.94, 5.23, 8.15], "O68": [3.38, 6.91, 1.58], "Ti102": [10.88, 5.86, 10.64], "Cu109": [2.33, 7.76, 9.69]}}, {"charge": "0", "unpaired_electrons": 1, "carriers": "some trapped elsewhere in the film", "lowest_of_the_charges_tried_at_fermi_levels": "above 3.40 eV and below 3.63 eV", "formation_energy_in_r2scan_ev": 1.03, "correction_included_in_hse06_ev": 0.02, "bonds_of_the_added_Cu": "O at 1.86, O at 1.88, O at 2.39, O at 2.41 Å", "atoms_with_most_spin": [{"atom": "Ti88", "spin": 0.86, "from_the_added_atom_angstrom": 5.7, "bonds": "O at 2.01, O at 2.07, O at 2.09, O at 2.10, O at 2.14, O at 2.20, O at 2.27 Å"}], "unpaired_electrons_tried_in_either_method": [1], "starts": {"HSE06": 2, "r²SCAN": 12}, "largest_force_ev_per_angstrom": 0.019, "relaxed_positions_of_atoms_that_moved_over_0.15_angstrom": {"O24": [5.35, 10.55, 5.61], "O47": [3.44, 1.73, 4.82], "O68": [3.39, 6.9, 1.56], "Cu109": [2.32, 7.76, 9.69]}}, {"charge": "−1", "unpaired_electrons": 2, "carriers": "some trapped elsewhere in the film", "lowest_of_the_charges_tried_at_fermi_levels": "above 3.63 eV", "formation_energy_in_r2scan_ev": 3.98, "correction_included_in_hse06_ev": -0.16, "bonds_of_the_added_Cu": "O at 1.86, O at 1.87, O at 2.40, O at 2.40 Å", "atoms_with_most_spin": [{"atom": "Ti88", "spin": 0.86, "from_the_added_atom_angstrom": 5.7, "bonds": "O at 2.00, O at 2.07, O at 2.09, O at 2.11, O at 2.13, O at 2.20, O at 2.27 Å"}, {"atom": "Ti94", "spin": 0.8, "from_the_added_atom_angstrom": 6.3, "bonds": "O at 1.93, O at 1.94, O at 1.98, O at 1.99, O at 2.10 Å"}], "other_minima": [{"uncorrected_energy_over_this_in_hse06_ev": 0.17, "unpaired_electrons": 2}, {"uncorrected_energy_over_this_in_hse06_ev": 0.8, "unpaired_electrons": 0}], "unpaired_electrons_tried_in_either_method": [0, 2], "starts": {"HSE06": 4, "r²SCAN": 15}, "largest_force_ev_per_angstrom": 0.036, "relaxed_positions_of_atoms_that_moved_over_0.15_angstrom": {"O24": [5.34, 10.55, 5.61], "O47": [3.45, 1.73, 4.84], "O68": [3.36, 6.91, 1.56], "Cu109": [2.31, 7.75, 9.69]}}]}